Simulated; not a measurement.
{"formula": "In2Ga3Sn2", "space_group": "P-1", "property": "optical response and colour of a metal", "method": {"name": "r²SCAN", "program": "dft", "known_error": "In our tests on 21 metals, its reflectance near 633 nm missed the measured one by 4 percentage points in the median, but by 19 to 28 in copper, TiN and AuAl₂, and in an earlier test by 38 in VN."}, "notes": ["The spectrum is that of independent particles, without local fields or spin–orbit coupling. The free electrons' damping isn't calculated, but taken as 0.1 eV. The transitions between bands are smeared by 0.1 eV, and their lifetimes, which would smooth peaks and dips, are left out.", "A reflectance is a flat surface's at normal incidence, and the colour is that of its mirror reflection in daylight. They and ε are means over polarisations. The film is free-standing and has that mean ε, and the sunlight is AM1.5G. The sphere is far smaller than the wavelength, and a value for a range is a mean over photon energy.", "The lowest plasmon is taken as the first energy at which ε₁ rises through zero with an ε₂ under 2, or under 5 if that zero is sharp. The strongest peak of energy loss can lie far higher. Over 8 eV ε₁ often grazes zero, so the plasmon can be many eV wide, and another zero could have counted. Its energy hasn't been tested against measurement.", "The remaining notes are on the crystal's structure and ground state.", "r²SCAN puts grey tin, the reference for Sn, about 0.1 eV per atom too far below white tin, the metal (against the real difference in Mehl et al., arXiv:2010.07168). So a metal's formation energy can be about 0.1 eV too high for each Sn atom, as our fit to measured intermetallics also finds, with a wide scatter. That changes its energy above the hull only where elemental Sn is a competing phase."], "caution": "The crystal's structure or ground state is in some doubt; see the notes after the results.", "structure": {"cell": {"a": 4.631, "b": 6.51, "c": 6.024, "alpha": 93.82, "beta": 92.14, "gamma": 109.33}, "sites": [["In", "2i", 0.4659, 0.9292, 0.7234], ["Ga", "1a", 0, 0, 0], ["Ga", "2i", 0.1408, 0.3776, 0.2486], ["Sn", "2i", 0.2471, 0.3698, 0.7271]], "relaxed_in": "r²SCAN", "starting_structure": "a calculated one from the Alexandria database"}, "values": {"unscreened_plasma_energy_of_free_electrons_eV": 6.02, "least_unscreened_plasma_energy_over_polarisations_eV": 4.83, "polarisation_of_plasmon_and_onset": "in the direction in which the crystal conducts best", "lowest_plasmon_eV": 12.75, "interband_onset_eV": null, "reflectance_percent": {"450 nm": 79, "550 nm": 79, "633 nm": 80, "650 nm": 81}, "permittivity_at_633_nm": {"ε1": -32, "ε2": 29}, "interband_ε2": {"0.5 eV": 137, "0.75 eV": 101, "1 eV": 80, "1.25 eV": 69, "1.5 eV": 54, "2 eV": 27, "3 eV": 11, "5 eV": 2.9}, "plasmonic_quality_−ε1/ε2_at_633_nm": 1.1, "colour_CIELAB": {"L*": 91, "a*": 1, "b*": 0, "C*": 1}, "sunlight_absorbed_by_an_opaque_piece_percent": 20, "daylight_through_a_10_nm_film_percent": 12, "width_of_hyperbolic_range_eV": 0.0, "absorption_of_a_small_sphere_in_water_um2_per_um3": {"400 to 700 nm": 6.9, "700 to 1350 nm": 1.8}, "mean_interband_ε2_from_800_to_2500_nm": 85}, "ground_state": {"method": "r²SCAN", "program": "dft", "energy_above_hull_meV_per_atom": 86, "magnetic_order": "none"}, "notes_on_the_results": {"notes": ["The free electrons' plasma energy is 6.02 eV (7.5 at 13° from c, 5.4 at 30° from b and 4.8 at 48° from a). The plasmon is given for light polarised in the direction in which the crystal conducts best. With the transitions between bands, the lowest plasmon lies at 12.75 eV, where that polarisation's ε₁ rises through zero and ε₂, with the free electrons' part, is 0.18.", "For light polarised in the direction in which the crystal conducts best, the ε₂ of the transitions between bands is already over 1 at 0.3 eV, the lowest energy that is looked at, so no onset is given. A clear window, in which it stays under 1 just above the plasmon, is looked for only where the plasmon lies under 5 eV.", "At 633 nm, depending on the polarisation, the reflectance runs from 77 to 84%, a contrast of 7 points.", "The absorption of a small sphere of it in water has no strong, clear peak between 0.5 and 5 eV, but rises to 81 μm² per μm³ by 5 eV. The sphere's plasmon needs ε₁ near −3.5 and a small ε₂.", "The remaining notes are on the crystal's structure and ground state.", "The crystal's relaxation moved far from the starting structure."]}, "run_times": {"this_property": ["r²SCAN single point with independent-particle optics (7 atoms, 384 k-points, 192-point k-mesh for the optics, 96 bands, k·p interpolation between the k-points): 52 s on 16 vCPUs (AMD EPYC)."]}}